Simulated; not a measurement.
{"formula": "Ba2Mg2Zn15", "space_group": "R-3m", "property": "orbital make-up of the electronic states", "method": {"name": "r²SCAN, with Löwdin's projections of the states", "program": "our DFT code", "known_error": "In our tests on 61 crystals, our DFT code and VASP agreed within 0.05 eV on a centre and 1 point on a share nine times in ten, but another choice of orbitals often changes a share by 10 to 60% of itself, and typically moves a centre by 0.1 eV, or by 0.3 for an early metal's d and 0.7 for a metal's p."}, "notes": ["Our DFT code projects the states on free atoms' orbitals, made orthogonal by Löwdin's method, and our own script averages over energy, so counts and shares are approximate.", "A shell's centre is the mean energy of the middle 80% of its filled states, over all its element's atoms, and its marks are the means around their 10% and 90% points. Its count includes its share of the bonds, so a formally empty shell has one too.", "In our tests against measurement (in arXiv:1505.05245 and arXiv:2007.11150), r²SCAN put the d states of Zn and Cd 1.6 to 3.2 eV too high.", "Energies are from the Fermi level, and states are counted down to −17 eV. A shell may have gaps between its marks, so its centre is a mean and needn't be a level. Weight in a distant band can pull a mark far out, and the centre too.", "Densities of states are of both spins, and are converged to about 5%, except beside narrow peaks and in dips. Those at the Fermi level are averaged over about 0.1 eV, so beside a steep edge they take in its tail.", "The empty d shell of Ba is projected on for the shares, and not for the counts.", "The d shell of Ba is wide enough to take in part of the neighbours' states, so its weight at the Fermi level can be too high.", "These states are calculated without spin–orbit coupling, which would split Ba 5p."], "caution": "Some of these results are doubtful; see the notes after them.", "structure": {"cell": {"a": 9.346, "c": 13.672}, "sites": [["Ba", "6c", 0, 0, 0.345], ["Mg", "6c", 0, 0, 0.1032], ["Zn", "9d", 0.5, 0, 0.5], ["Zn", "18f", 0.2823, 0, 0], ["Zn", "18h", 0.167, 0.833, 0.4903]], "relaxed_in": "r²SCAN", "starting_structure": "a calculated one from the Alexandria database"}, "values": {"filled_shells": {"Ba 5p": {"electrons_per_atom": 6.0, "centre_eV": -13.24, "lower_mark_eV": -13.4, "upper_mark_eV": -12.6}, "Zn 3d": {"electrons_per_atom": 10.0, "centre_eV": -7.49, "lower_mark_eV": -8.0, "upper_mark_eV": -7.1}}, "states_at_the_fermi_level_per_eV_per_atom": 0.39, "mean_states_per_eV_per_atom_in_ranges_from_the_fermi_level": {"−1.5 to 0 eV": 0.38, "−0.3 to 0 eV": 0.38, "0 to 0.3 eV": 0.31, "0 to 1.5 eV": 0.28}, "shares_at_the_fermi_level_percent": {"Ba 5d": 26, "Zn 3d": 1, "the rest": 72}, "states_at_the_fermi_level_per_eV_per_atom_of_its_element": {"Ba 5d": 0.98, "Zn 3d": 0.007}}, "ground_state": {"method": "r²SCAN", "program": "our DFT code", "energy_above_hull_meV_per_atom": 68, "magnetic_order": "none"}, "notes_on_the_results": {"notes": ["Within 1.5 eV of the Fermi level the density of states, per eV and atom and averaged over about 0.1 eV, is highest (0.42) at −0.30 eV. Within 1.5 eV of the Fermi level it is lowest (0.22) at +0.60 eV.", "The rest of the states lies in shells that aren't named, such as most elements' outer s, or in no orbital, as between the atoms. At the Fermi level it is so large that the named shells are a poor description. Most metals' empty p shells aren't projected on, so their neighbours' counts and shares take in part of that weight."]}, "run_times": {"this_property": ["Our DFT code, r²SCAN single point with density of states, 2 runs (19 atoms, 5×5×5 k-mesh, 10×10×10 k-mesh for the density of states): 36 to 53 s each on 16 vCPUs (Intel Xeon).", "Of these, the runs added for the analysis of the shells (methods run: r²SCAN) used 14 vCPU-minutes.", "Of these, the runs added for the analysis of the Fermi level (methods run: r²SCAN) used 9.6 vCPU-minutes.", "A calculation may also rest on runs that weren't added for it."]}}